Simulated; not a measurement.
{"formula": "PrBO3", "space_group": "Pnma", "property": "point defect", "of": {"defect": "interstitial Pr"}, "method": {"name": "r²SCAN supercell at one k-point, searched from several starting structures in PBEsol, corrected for its size, and set against HSE06's band edges, with the 4f electrons of Pr held in the core, as many as Pr³⁺ has", "program": "VASP 6.6.1, with our DFT code for the band edges and the permittivity, and pydefect 0.10.1 for the correction", "known_error": "This sort of defect wasn't checked systematically, but donors' levels deeper than 0.1 eV were 0.4 eV from measured ones on average, and anion vacancies' 0.6 eV; any level at which the 4f shell of Pr gains or loses an electron is missing, and so is any charge that needs one; formation energies were 0.5 eV off for Schottky and Frenkel pairs, nearly all in halides, and a like calculation of neutral oxygen vacancies was 0.8 eV off."}, "notes": ["Charges from +3 to −3 were calculated, in a supercell of 80 atoms whose images lie 10.1 Å apart. There, at one mean-value k-point, away from Γ, VASP relaxed 16 defect structures with PBEsol, and then, with r²SCAN, the best at each charge that the defect held. A relaxation stops, often at its first step in the second functional, once it is predicted to gain under 4 meV more in the first or 8 meV in the second, and that gain is counted. One that runs out of steps may have up to 50 meV left. The size correction (after Kumagai and Oba) uses a static permittivity of 11.2 to 14.6 by axis.", "Aligned by the mean electrostatic potential, HSE06's valence-band top lies 0.80 eV below r²SCAN's, and its conduction-band bottom 0.31 eV above r²SCAN's, whose gap is 5.24 eV with the supercell's settings. The 4f electrons of Pr are held in the core, so any band edge, level or trapping that they would bring is left out. Unless it is said below, a deep level stays put while those edges move, so its depth changes by that edge's shift.", "The remaining notes are on the crystal's structure and ground state.", "Pr is calculated as trivalent, with its 4f electrons held in the core, so their moment and levels are left out. Its PAW file is pslibrary's, regenerated with an added f projector that was set by agreement with VASP.", "Pr's filled 4f level can really lie above the anions' bands, and narrow the gap greatly.", "The gap in r²SCAN is usually too narrow, unless a real 4f level lies inside it."], "caution": "Some of these results are doubtful; see the notes after them.", "values": {"host_band_gap_eV": 6.34, "stable_charges": [3, 2, 1, 0, -1, -2, -3], "transition_levels": [{"charges": "+3/+2", "above_valence_band_eV": 3.94, "below_conduction_band_eV": 2.4}, {"charges": "+2/+1", "above_valence_band_eV": 4.66, "below_conduction_band_eV": 1.68}, {"charges": "+1/0", "above_valence_band_eV": 4.88, "below_conduction_band_eV": 1.47}, {"charges": "0/-1", "above_valence_band_eV": 5.17, "below_conduction_band_eV": 1.17}, {"charges": "-1/-2", "above_valence_band_eV": 5.29, "below_conduction_band_eV": 1.05}, {"charges": "-2/-3", "above_valence_band_eV": 5.84, "below_conduction_band_eV": 0.5}], "formation_energy_with_fermi_level_at_valence_band_top_eV": {"+3": -5.12, "+2": -1.18, "+1": 3.48, "0": 8.36, "-1": 13.53, "-2": 18.82, "-3": 24.66}, "formation_energy_with_fermi_level_in_mid_gap_eV": 4.39, "growth_for_these_energies": {"favours_the_defect": "most", "chemical_potentials_from_elements_at_0_K_eV": {"Pr": -1.71}, "in_equilibrium_with": ["solid Pr₂O₃ from the Materials Project", "solid PrB₆ from the Materials Project"]}, "opposite_growth": {"chemical_potentials_from_elements_at_0_K_eV": {"Pr": -8.15}, "in_equilibrium_with": ["O₂ gas at 1000 K and 1 bar", "solid Pr₂B₄O₉ (structure by analogy)"], "adds_to_formation_energy_eV": 6.44}, "unpaired_electrons_outside_4f_shells": {"+3": 0, "+2": 1, "+1": 0, "0": 1, "-1": 0, "-2": 1, "-3": 0}, "capture_of_a_carrier": {"charge_before": 2, "captures": "hole", "zero_phonon_line_eV": 3.95, "relaxation_energy_eV": 0.98, "mean_phonon_energy_meV": 59, "huang_rhys_factor": null, "classical_barrier_to_nonradiative_capture_eV": 2.23, "emission_peak_if_radiative_eV": 2.96, "emission_width_at_300_K_eV": 0.63}}, "structure": {"cell": {"a": 5.799, "b": 5.074, "c": 8.178}, "sites": [["Pr", "4c", 0.2428, 0.25, 0.0846], ["B", "4c", 0.0837, 0.25, 0.7384], ["O", "4c", 0.0992, 0.25, 0.5717], ["O", "8d", 0.0878, 0.0167, 0.8234]], "relaxed_in": "r²SCAN", "starting_structure": "a calculated one from the Materials Project"}, "ground_state": {"method": "r²SCAN", "program": "our DFT code", "energy_above_hull_meV_per_atom": 0, "magnetic_order_without_4f_moments": "none"}, "notes_on_the_results": {"notes": ["At a charge of +3, it has 7 O at 2.14 to 2.55 Å, and 2 Pr atoms have moved 0.7 to 0.8 Å away from it. At a charge of +2, with one unpaired electron and 85% of the atoms' spin on three Pr, it has 7 O at 2.24 to 2.53 Å, and 2 Pr atoms have moved 0.7 to 0.8 Å away from it. At a charge of +1, it has 7 O at 2.29 to 2.57 Å and 2 B at 2.77 Å, and 2 Pr atoms have moved 0.7 to 0.9 Å away from it. At a charge of 0, with one unpaired electron and 84% of the atoms' spin on two Pr, it has 7 O at 2.24 to 2.60 Å, and one Pr atom has moved 0.9 Å away from it. At a charge of −1, it has 7 O at 2.27 to 2.70 Å and 2 B at 2.56 to 2.75 Å, and one Pr atom has moved 0.9 Å away from it.", "The competing phases have Pr only as trivalent, so a real phase with another valence could raise the defect's least cost. From its element at 0 K, whatever else that would form, it costs 1.71 eV less.", "At a charge of +2 the defect can capture a hole from the valence-band top, which frees 3.95 eV. The atoms then move, by 4.8 amu^½ Å in mass-weighted distance, and give 0.98 eV to phonons, so the emission peaks at 2.96 eV. Of that relaxation, 0.33 eV is the correction for the cell's size, mostly for the ions' polarisation beyond it. The motion and its forces are only those within the cell. By the forces that set off that motion, the phonons' mean energy is 59 meV, and so the Huang–Rhys factor is 17. That makes the band 0.57 eV wide at half its height in the cold, and 0.63 eV at 300 K. The two states' parabolas cross 2.2 eV up, which is the classical barrier to capture without light. Any error in HSE06's gap passes into these energies. Stiff modes rule the phonons' mean energy, and far softer ones the atoms' motion, so that Huang–Rhys factor can't be trusted. This isn't the light of a transition within Pr's own d or f shells, which wasn't calculated. The hole is taken from its band's edge, though by this method it first traps itself in this crystal, by 0.58 eV, which would lower the zero-phonon line by as much. In our tests in GaN, this method's emission peaks were 0.15 to 0.9 eV too low.", "O₂ is taken as no richer than at 1000 K and 1 bar, and all else is at 0 K. With the Fermi level less than 1.71 eV above the valence-band top its energy is below zero, so it would form until it had pushed the Fermi level back.", "The size correction reaches 2.0 eV, so the energy at a charge of +3 is less sure. By this method, the last electron at a charge of −3 is bound hardly more deeply, if at all, than one that traps itself in the perfect crystal, which gains 0.69 eV with its self-interaction avoided. So it may belong or pass to the host, and that charge may not be stable. The charges +1 and −1 are stable by 0.11 eV at most, which is within this method's error, so they may not all be stable. Its structure at a charge of −2 and −3 isn't described here, and may differ by bonds that are broken or made. Each charge's spin was chosen at a k-point that splits degenerate levels, and in PBEsol unless another came close there, so a higher one may be the true one. Only its likeliest places were calculated, so a lower one may have been missed. Only the nearest neighbours are listed, so longer bonds may be left out. HSE06 often makes so wide a gap too narrow, by a few tenths of an eV or, in the widest, by over 2 eV, so levels may lie further from one edge or both than is given, and one just inside the true gap may be missed. The edges' error also passes into the formation energies of charged states, and of those with a shallow or localised carrier.", "The remaining notes are on the crystal's structure and ground state.", "Only estimates put some other structures of this formula higher, so one may still be lower. They rest on stored DFT results in VASP's r²SCAN, shifted by a fit to the scale of our DFT code's r²SCAN. Only the shift depends on structures that a learned potential relaxed."]}, "run_times": {"this_property": ["Our DFT code, r²SCAN single point (20 atoms, 36 k-points): 9 s on 4 vCPUs (AMD EPYC).", "Our DFT code, HSE06 single point with band energies (20 atoms, 24 k-points, bands at 1 k-point): 40 s on 16 vCPUs (AMD EPYC).", "Our DFT code, r²SCAN single point with band energies (20 atoms, 90 k-points, bands at 4 k-points): 12 s on 4 vCPUs (AMD EPYC).", "Our DFT code, r²SCAN DFPT Γ-point phonons, permittivity and Born charges with their ground state (20 atoms, 36 k-points, 144-point k-mesh for the field's response in a reduced basis): 3.3 min on 16 vCPUs (AMD EPYC).", "pydefect, finite-size charge corrections, 24 runs: 2 to 4 s each on 4 vCPUs, summing to 52 s.", "Its runs, timed or not, include those on the perfect crystal, and any on an element, but not those behind its hull of competing phases."]}}